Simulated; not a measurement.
{"material": "amorphous Al₄₈Si₃₈Hf₁₄ oxide", "family": "optical oxide films and glasses", "design": {"base": "Al", "second": "Si", "second_percent": 38, "third": "Hf", "third_percent": 14, "fourth": null, "fourth_percent": 0}, "nominal_atomic_percent": {"Al": 17.39, "Hf": 5.07, "O": 63.77, "Si": 13.77}, "method": "One cell of this glass, which learned potentials quenched from the melt and DFT then relaxed. One cell's values scatter about the glass's. Springs kept the hot anions from pairing. So fast a quench leaves more disorder than a real glass has, and the composition may really crystallise or unmix. VASP then calculated the cells in r²SCAN+rVV10 at one k-point, without spin. A cell counts as relaxed if no force is over 0.15 eV/Å. A learned potential proposes how the ions follow a strain or a field, and directions in which it slides are pinned. That can leave one cell's modulus a fifth too high. The moduli are Voigt's averages, an upper bound. Neighbours are counted within 1.32 times the cation's usual distance to its three nearest anions, and their means are over the cations. The mean bond length averages each kind of bond's median. The formation energy is from the elements' crystals and molecules, whose runs had their own cutoff and k-meshes, with no correction. The electrons' responses are plain r²SCAN's. The spectrum is of independent electrons on a finer mesh, with the empty bands raised by HSE06's shift. Tauc's line is fitted where α is 30,000 to 200,000 per cm, and no gap is given where it ends well below the cells' lowest transitions. The index is at 633 nm, from ε∞ in a finite field, with that spectrum's dispersion.", "check_against_measurements": {"summary": "Against measurements on dense films and bulk glasses of oxides and oxynitrides, this method's mean error, and its root-mean-square error in a change, were: density 1% low and 5% (45 cases); Young's modulus 18% low and 21% (29 cases); index 1% high and 3% (34 cases); dielectric constant κ 3% low and 37% (76 cases); Tauc gap 13% low and 23% (31 cases, and 1 with no value). Over amorphous materials of all sorts, they were 1% high and 2% for 50 bond lengths, and 1% high and 13% for 53 coordination numbers. No formation energy or thermal conductivity was compared.", "properties": {"density": {"bar": "met", "least_change_taken_as_resolved": "12%"}, "Young's modulus": {"bar": "missed, with an error in a change of 21% (23% among films), against a bar of 11% and 64% for predicting no change", "least_change_taken_as_resolved": "26%"}, "refractive index": {"bar": "missed, with an error in a change of 4.1% among films, against a bar of 3.5% and 19% for predicting no change", "least_change_taken_as_resolved": "7%"}, "dielectric constant κ": {"bar": "missed, with an error in a change of 37% (45% among films), against a bar of 15% and 90% for predicting no change", "least_change_taken_as_resolved": "57%"}, "Tauc gap": {"bar": "missed, with an error in a change of 23%, against a bar of 9% and 39% for predicting no change", "least_change_taken_as_resolved": "26%"}, "mean bond length": {"bar": "missed, with an error in a change of 2.7% among films, against a bar of 2% and 22% for predicting no change", "least_change_taken_as_resolved": "4%"}, "mean coordination number": {"bar": "missed, with an error in a change of 13% (15% among films), against a bar of 10% and 69% for predicting no change", "least_change_taken_as_resolved": "17%"}}}, "atoms_in_the_cell": {"Al": 18, "Hf": 5, "O": 65, "Si": 14}, "density_g_per_cm3": 3.394, "youngs_modulus_gpa": 69.385, "mean_coordination": 4.432, "mean_bond_length_angstrom": 1.789, "formation_energy_ev_per_atom": -3.122, "bulk_modulus_gpa": 50.659, "shear_modulus_gpa": 27.28, "failures": [], "structure_from_the_learned_potential": {"cubic_cell_side_angstrom": 11.142, "positions_angstrom": {"Al": [[7.508, 4.421, 3.425], [6.278, 5.319, 6.054], [1.388, 7.554, 0.498], [7.953, 5.02, 0.197], [3.974, 7.321, 9.742], [5.172, 8.425, 5.414], [7.451, 9.342, 7.124], [3.934, 6.156, 7.38], [1.474, 3.719, 8.119], [1.576, 8.468, 8.485], [10.448, 7.217, 6.505], [0.377, 10.985, 3.853], [3.059, 9.561, 4.306], [5.986, 4.675, 9.076], [8.091, 6.575, 8.425], [5.674, 8.0, 2.715], [1.179, 5.995, 3.463], [3.579, 6.136, 1.48]], "Hf": [[5.676, 1.282, 10.235], [3.976, 10.976, 6.655], [10.578, 5.974, 9.879], [1.9, 11.101, 0.89], [0.594, 1.688, 6.012]], "O": [[5.977, 9.739, 6.328], [0.596, 2.172, 8.211], [3.478, 9.115, 6.003], [4.795, 5.951, 8.998], [0.17, 8.626, 7.238], [0.704, 7.581, 9.817], [9.287, 3.968, 10.789], [0.713, 4.686, 9.34], [3.052, 2.973, 8.126], [4.988, 2.106, 3.68], [2.362, 5.365, 7.122], [8.709, 3.255, 3.814], [4.364, 8.534, 3.762], [2.258, 5.032, 4.401], [0.802, 3.753, 6.343], [3.0, 6.865, 11.096], [6.512, 8.79, 1.471], [2.334, 0.731, 6.555], [5.03, 2.347, 0.553], [9.745, 1.497, 9.698], [7.624, 5.832, 4.642], [0.955, 1.462, 4.156], [9.162, 7.535, 3.073], [7.123, 5.231, 7.745], [6.447, 3.954, 2.136], [1.497, 9.667, 3.701], [7.425, 2.21, 10.401], [6.272, 4.649, 10.863], [8.43, 6.221, 10.119], [11.108, 10.855, 8.379], [3.865, 4.477, 1.133], [9.838, 6.41, 7.963], [3.0, 7.455, 8.244], [9.341, 1.823, 1.148], [4.106, 11.038, 4.506], [1.982, 6.737, 2.134], [9.389, 0.713, 3.666], [4.65, 8.876, 9.938], [11.059, 10.746, 5.67], [4.788, 0.092, 8.589], [7.319, 8.029, 8.144], [1.68, 9.236, 0.65], [8.439, 5.476, 1.83], [8.402, 10.563, 1.651], [5.549, 2.973, 8.742], [9.722, 1.948, 5.949], [3.652, 0.075, 10.822], [7.235, 1.455, 5.068], [0.977, 0.916, 10.578], [4.957, 1.959, 6.34], [6.312, 3.904, 4.937], [4.789, 4.52, 6.869], [9.013, 7.806, 5.685], [5.847, 11.121, 2.425], [11.07, 11.086, 2.047], [5.166, 6.785, 6.143], [10.772, 5.47, 3.034], [2.526, 9.943, 8.69], [0.461, 6.362, 5.482], [8.939, 10.147, 7.126], [6.532, 10.871, 10.998], [3.2, 0.605, 2.245], [10.679, 6.76, 0.78], [6.764, 8.153, 4.217], [5.094, 6.531, 2.141]], "Si": [[8.964, 2.352, 10.797], [6.813, 10.339, 1.338], [1.5, 5.105, 5.803], [5.895, 2.338, 4.978], [4.536, 0.659, 3.101], [8.789, 1.903, 4.664], [10.523, 10.14, 7.062], [4.481, 3.059, 7.501], [9.798, 6.341, 2.134], [0.091, 1.078, 9.266], [3.861, 10.215, 9.579], [8.184, 7.369, 4.37], [9.525, 0.498, 2.04], [5.321, 3.856, 1.013]]}}, "structure_relaxed_by_dft": {"cubic_cell_side_angstrom": 11.121, "positions_angstrom": {"Al": [[7.502, 4.415, 3.418], [6.276, 5.304, 6.042], [1.377, 7.532, 0.494], [7.929, 5.024, 0.202], [3.965, 7.299, 9.731], [5.151, 8.41, 5.399], [7.407, 9.356, 7.132], [3.938, 6.148, 7.369], [1.488, 3.723, 8.106], [1.572, 8.458, 8.471], [10.446, 7.194, 6.492], [0.362, 10.985, 3.844], [3.038, 9.533, 4.285], [5.988, 4.666, 9.065], [8.084, 6.562, 8.397], [5.667, 7.98, 2.708], [1.18, 5.998, 3.482], [3.559, 6.118, 1.489]], "Hf": [[5.659, 1.299, 10.217], [3.945, 10.924, 6.664], [10.55, 5.952, 9.868], [1.884, 11.078, 0.893], [0.585, 1.686, 6.015]], "O": [[5.937, 9.732, 6.324], [0.593, 2.191, 8.202], [3.445, 9.072, 5.978], [4.797, 5.942, 8.983], [0.178, 8.608, 7.224], [0.695, 7.572, 9.798], [9.283, 3.988, 10.772], [0.734, 4.696, 9.325], [3.051, 2.944, 8.108], [4.967, 2.1, 3.674], [2.378, 5.332, 7.121], [8.698, 3.242, 3.808], [4.351, 8.515, 3.741], [2.29, 5.025, 4.383], [0.81, 3.743, 6.317], [2.987, 6.838, 11.078], [6.512, 8.763, 1.464], [2.313, 0.724, 6.527], [5.02, 2.33, 0.58], [9.717, 1.502, 9.677], [7.605, 5.826, 4.621], [0.931, 1.489, 4.149], [9.129, 7.54, 3.045], [7.118, 5.217, 7.726], [6.429, 3.942, 2.149], [1.474, 9.657, 3.679], [7.407, 2.232, 10.399], [6.248, 4.643, 10.856], [8.398, 6.223, 10.097], [11.093, 10.855, 8.338], [3.835, 4.458, 1.139], [9.828, 6.391, 7.946], [2.99, 7.437, 8.233], [9.333, 1.847, 1.152], [4.1, 11.001, 4.508], [1.97, 6.734, 2.141], [9.39, 0.702, 3.657], [4.633, 8.859, 9.933], [11.025, 10.717, 5.641], [4.796, 0.097, 8.576], [7.291, 8.003, 8.096], [1.686, 9.216, 0.623], [8.426, 5.451, 1.839], [8.388, 10.56, 1.631], [5.542, 2.967, 8.733], [9.687, 1.932, 5.962], [3.635, 0.092, 10.801], [7.22, 1.429, 5.043], [0.971, 0.911, 10.555], [4.958, 1.936, 6.332], [6.315, 3.886, 4.939], [4.787, 4.506, 6.858], [9.027, 7.773, 5.658], [5.838, 11.096, 2.418], [11.06, 11.084, 2.025], [5.157, 6.771, 6.127], [10.747, 5.473, 3.065], [2.548, 9.937, 8.636], [0.502, 6.358, 5.466], [8.916, 10.113, 7.113], [6.512, 10.851, 10.96], [3.185, 0.585, 2.251], [10.664, 6.733, 0.784], [6.749, 8.15, 4.216], [5.086, 6.509, 2.132]], "Si": [[8.951, 2.37, 10.778], [6.801, 10.316, 1.323], [1.53, 5.085, 5.788], [5.884, 2.323, 4.968], [4.526, 0.646, 3.102], [8.774, 1.889, 4.657], [10.503, 10.112, 7.038], [4.48, 3.04, 7.483], [9.781, 6.329, 2.139], [0.087, 1.088, 9.245], [3.862, 10.207, 9.567], [8.171, 7.363, 4.355], [9.513, 0.511, 2.025], [5.301, 3.849, 1.026]]}}, "run_times": ["melt and quench on the learned potential PET-MAD-S 1.6 (with VASP's single points, to correct its pressure), 6 runs (97 to 102 atoms): 6,013 to 6,856 s each on 4 vCPUs (AMD EPYC, Intel Xeon).", "r²SCAN+rVV10 relaxation in VASP, 6 runs (97 to 102 atoms): 296 to 673 s each on 16 vCPUs (AMD EPYC).", "r²SCAN response to a field in VASP, 4 runs (97 to 102 atoms): 467 to 1,980 s each on 16 vCPUs (AMD EPYC, Intel Xeon).", "r²SCAN+rVV10 force constants in VASP, 4 runs (97 to 102 atoms): 473 to 742 s each on 16 vCPUs (AMD EPYC).", "r²SCAN+rVV10 elastic constants in VASP, 6 runs (97 to 102 atoms): 799 to 1,421 s each on 16 vCPUs (AMD EPYC, Intel Xeon).", "HSE06 levels in VASP, 4 runs (97 to 102 atoms): 119 to 290 s each on 16 vCPUs (AMD EPYC).", "r²SCAN optical spectrum in VASP, 4 runs (97 to 102 atoms): 565 to 757 s each on 16 vCPUs (AMD EPYC)."]}